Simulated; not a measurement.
{"formula": "In3PO4", "space_group": "P6_3", "property": "point defect", "of": {"defect": "Sn on In's site"}, "method": {"name": "HSE06 supercell at one k-point, with the atoms held where r²SCAN left them after a search in PBEsol, and corrected for its size", "program": "VASP 6.6.1, with our DFT code for the band gap and the permittivities, and pydefect 0.10.1 for the correction"}, "notes": ["Charges from +1 to −1 were calculated, in a supercell of 48 atoms whose images lie 9.6 Å apart. There, at one mean-value k-point, away from Γ, VASP relaxed eleven defect structures with PBEsol, and then, with r²SCAN, the best at each charge that the defect held. A relaxation stops, often at its first step in the second functional, once it is predicted to gain under 4 meV more in the first or 8 meV in the second, and that gain is counted. One that runs out of steps may have up to 50 meV left. The size correction (after Kumagai and Oba) uses a static permittivity of 19.4 to 19.8 by axis.", "Only the nearest neighbours are listed, so longer bonds may be left out.", "The remaining notes are on the crystal's structure and ground state.", "The gap of an oxide of Zn, Cd, In or tetravalent Sn in r²SCAN is often half the real one."], "caution": "Some of these results are doubtful; see the notes after them.", "structure": {"cell": {"a": 8.324, "c": 4.835}, "sites": [["In", "6c", 0.0871, 0.351, 0], ["P", "2b", "1/3", "2/3", 0.5107], ["O", "2b", "1/3", "2/3", 0.1896], ["O", "6c", 0.1319, 0.5513, 0.6177]], "relaxed_in": "r²SCAN", "starting_structure": "a calculated one, made by putting other elements into a structure from the Materials Project or the Crystallography Open Database and relaxing it with the learned potential PET-OMat"}, "values": {"host_band_gap_eV": 1.18}, "ground_state": {"method": "r²SCAN", "program": "our DFT code", "energy_above_hull_meV_per_atom": 51, "magnetic_order": "none"}, "notes_on_the_results": {"notes": ["VASP then ran HSE06 on four of the defect's structures and on the perfect cell, with the atoms held. Those are the states that were stable in r²SCAN or might become so, and the hybrid hasn't tested any other charge. The valence-band top is the perfect cell's highest level, moved by r²SCAN's step from its k-point to the true top, and the gap of 1.2 eV is HSE06's by our DFT code.", "As the Fermi level rises through the gap, the defect's charge seems to go from +1 to −1. (+1/−1) isn't settled: at a charge of 0, the study in r²SCAN, with self-interaction taken out, traps its electron, and the hybrid binds it less than that study does, and by under 0.6 eV if at all, on a structure from that study. Whatever that state's energy, the charges +1 and −1 cross 0.87 eV above the valence-band top and 0.31 eV below the conduction-band bottom, so the donor level is at least that deep. The charge of −1 may not be stable at all, since the state at a charge of 0 may lie lower.", "Counting from the valence-band top, the study from r²SCAN's energies, in the same gap, has (+1/0) at 0.67 eV; (0/−1) unsettled at 0.93 eV. That study's energy at a charge of 0 isn't plain r²SCAN's, whose self-interaction tends to spread a carrier. The trapped electron's energy is taken from its orbital, as calculated in the same structure without that carrier. Not all of that study's levels are settled.", "At a charge of +1, it has 3 O at 2.15 to 2.23 Å, where In had 3 O at 2.39 to 2.56 Å. At a charge of −1, it has 2 O at 2.25 Å, where In had 3 O at 2.39 to 2.56 Å (of which 1 O is now 3.31 Å away), and lies 0.6 Å off the site.", "With self-interaction taken out, the study in r²SCAN traps an electron 0.52 eV from the conduction-band bottom, at a charge of 0. Methods can differ by half an eV or more on such a carrier, even on one structure.", "These further numbers aren't settled. A state at a charge of 0 isn't counted, since a carrier is bound less than in r²SCAN with its self-interaction taken out. If it is counted, then by HSE06's own states, at +1, 0 and −1, the metastable (+1/0) lies 0.27 eV below the conduction-band bottom."], "on_the_method": {"known_error": "Twenty donors' levels were 0.13 eV from measured ones on average, but the eight deeper than 0.1 eV were 0.3 off and the worst 1.2."}}, "run_times": {"this_property": ["Our DFT code, r²SCAN single point (16 atoms, 45 k-points): 10 s on 4 vCPUs (Intel Xeon).", "Our DFT code, HSE06 single point with band energies (16 atoms, 96 k-points, bands at 4 k-points): 3.0 min on 16 vCPUs (AMD EPYC).", "Our DFT code, r²SCAN single point with band energies (16 atoms, 96 k-points, bands at 4 k-points): 21 s on 4 vCPUs (AMD EPYC).", "Our DFT code, r²SCAN DFPT Γ-point phonons, permittivity and Born charges with their ground state (16 atoms, 96 k-points, further k-points of its own for the field's response): 85 s on 16 vCPUs (AMD EPYC).", "pydefect, finite-size charge corrections, 15 runs: 2 to 4 s each on 4 vCPUs, summing to 39 s.", "Its runs, timed or not, include those on the perfect crystal, and the semilocal search for the defect's structures."]}}